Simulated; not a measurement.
{"formula": "Ca3Ir3Zn", "space_group": "Cmcm", "property": "orbital make-up of the electronic states", "method": {"name": "r²SCAN, with Löwdin's projections of the states", "program": "our DFT code", "known_error": "In our tests on 61 crystals, our DFT code and VASP agreed within 0.05 eV on a centre and 1 point on a share nine times in ten, but another choice of orbitals often changes a share by 10 to 60% of itself, and typically moves a centre by 0.1 eV, or by 0.3 for an early metal's d and 0.7 for a metal's p."}, "notes": ["Our DFT code projects the states on free atoms' orbitals, made orthogonal by Löwdin's method, and our own script averages over energy, so counts and shares are approximate.", "A shell's centre is the mean energy of the middle 80% of its filled states, over all its element's atoms, and its marks are the means around their 10% and 90% points. Its count includes its share of the bonds, so a formally empty shell has one too.", "In our tests against measurement (in arXiv:1505.05245 and arXiv:2007.11150), r²SCAN put the d states of Zn and Cd 1.6 to 3.2 eV too high.", "Energies are from the Fermi level, and states are counted down to −12 eV, or −17 for Zn 3d. A shell may have gaps between its marks, so its centre is a mean and needn't be a level. Weight in a distant band can pull a mark far out, and the centre too.", "Densities of states are of both spins, and are converged to about 5%, except beside narrow peaks and in dips. Those at the Fermi level are averaged over about 0.1 eV, so beside a steep edge they take in its tail.", "The rest of the states lies in shells that aren't named, such as most elements' outer s, or in no orbital, as between the atoms. Most metals' empty p shells aren't projected on, so their neighbours' counts and shares take in part of that weight.", "The empty d shell of Ca is projected on for the shares, and not for the counts.", "The d shell of Ca is wide enough to take in part of the neighbours' states, so its weight at the Fermi level can be too high.", "These states are calculated without spin–orbit coupling, which would split Ir 5d."], "values": {"filled_shells": {"Ir 5d": {"electrons_per_atom": 8.4, "centre_eV": -2.63, "lower_mark_eV": -4.4, "upper_mark_eV": -1.0}, "Zn 3d": {"electrons_per_atom": 10.0, "centre_eV": -7.29, "lower_mark_eV": -7.5, "upper_mark_eV": -6.9}}, "states_at_the_fermi_level_per_eV_per_atom": 0.46, "mean_states_per_eV_per_atom_in_ranges_from_the_fermi_level": {"−1.5 to 0 eV": 0.62, "−0.3 to 0 eV": 0.43, "0 to 0.3 eV": 0.58, "0 to 1.5 eV": 0.56}, "shares_at_the_fermi_level_percent": {"Ir 5d": 64, "Ca 3d": 12, "Zn 3d": 1, "the rest": 23}, "states_at_the_fermi_level_per_eV_per_atom_of_its_element": {"Ca 3d": 0.13, "Ir 5d": 0.68, "Zn 3d": 0.021}}, "structure": {"cell": {"a": 4.354, "b": 10.401, "c": 13.251}, "sites": [["Ca", "4c", 0, 0.0132, 0.25], ["Ca", "8f", 0, 0.2763, 0.6069], ["Ir", "4c", 0, 0.321, 0.25], ["Ir", "8f", 0, 0.4343, 0.0868], ["Zn", "4a", 0, 0, 0]], "relaxed_in": "r²SCAN", "starting_structure": "a calculated one from the Alexandria database"}, "ground_state": {"method": "r²SCAN", "program": "our DFT code", "energy_above_hull_meV_per_atom": 22, "magnetic_order": "none"}, "notes_on_the_results": {"notes": ["Within 1.5 eV of the Fermi level the density of states, per eV and atom and averaged over about 0.1 eV, is highest (0.99) at −1.40 eV. Within 1.5 eV of the Fermi level it is lowest (0.40) at −0.25 eV."]}, "run_times": {"this_property": ["Our DFT code, r²SCAN single point with density of states, 2 runs (14 atoms, 243 k-points, 1,280-point k-mesh for the density of states): 39 to 50 s each on 16 vCPUs (AMD EPYC).", "Of these, the runs added for the analysis of the shells (methods run: r²SCAN) used 10 vCPU-minutes.", "Of these, the runs added for the analysis of the Fermi level (methods run: r²SCAN) used 13 vCPU-minutes.", "A calculation may also rest on runs that weren't added for it."]}}